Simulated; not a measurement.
{"formula": "BaYPt2", "space_group": "P4/mmm", "property": "plasma frequency and Fermi velocity", "method": {"name": "r²SCAN", "program": "The DFT code and BoltzTraP2 26.3.1", "known_error": "In our tests on 28 metals, its plasma frequencies missed the measured ones by 13% in the median and were mostly too high, most of all in the magnets Fe and FeSn, at 1.7 and 2.6 times the measured."}, "notes": ["BoltzTraP2 interpolated the bands from 495 irreducible k-points. The sums over the Fermi surface are at 300 K, without spin–orbit coupling. The plasma frequency is Drude's, unscreened. All electrons are taken to have one mean free path λ, which isn't calculated. Correlations that make electrons heavier are left out."], "structure": {"cell": {"a": 3.605, "c": 7.506}, "sites": [["Ba", "1a", 0, 0, 0], ["Y", "1b", 0, 0, 0.5], ["Pt", "2h", 0.5, 0.5, 0.2996]], "relaxed_in": "r²SCAN", "starting_structure": "a calculated one from the Alexandria database"}, "values": {"plasma_frequency_eV": 4.68, "rms_fermi_velocity_1e5_m_per_s": 6.8, "resistivity_times_mean_free_path_1e-16_ohm_m2": 16.6, "lowest_plasma_frequency_eV": 3.78, "highest_plasma_frequency_eV": 5.07, "resistivity_times_mean_free_path_along_best_axis_1e-16_ohm_m2": 14.2, "resistivity_times_mean_free_path_along_worst_axis_1e-16_ohm_m2": 24.7}, "ground_state": {"method": "r²SCAN", "program": "dft", "energy_above_hull_meV_per_atom": 74, "magnetic_order": "none"}, "notes_on_the_results": {"notes": ["The plasma frequency is 5.07 eV in the ab plane and 3.78 along c, with a root mean square of 4.68. On their own k-mesh, these sums have 0.44 states per eV and atom at the Fermi level.", "The resistivity times λ is 14.2 × 10⁻¹⁶ Ω m² in the ab plane and 24.7 along c, with a harmonic mean of 16.6."]}, "run_times": {"this_property": ["r²SCAN single point with band energies, 5 runs (4 atoms, 486 k-points): from 8 s (bands at 84 k-points) to 16 s (bands at 320 k-points) on 4 vCPUs (AMD EPYC), summing to 60 s.", "BoltzTraP2, band interpolation and Boltzmann transport, 3 runs (4 atoms, 4 bands): from 8 s (495 irreducible k-points) to 9 s (195 irreducible k-points) on 4 vCPUs (AMD EPYC), summing to 26 s.", "Together these used 5.7 vCPU-minutes."]}}